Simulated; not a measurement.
{"formula": "Zr", "space_group": "P6_3/mmc", "property": "the elastic constants, and the bulk, shear and Young's moduli", "method": {"name": "small strains, starting from the crystal as relaxed in r²SCAN+D4", "program": "our DFT code", "run_in": "r²SCAN+D4", "as_run": ["Our DFT code strained the relaxed crystal, in r²SCAN+D4."], "in_general": "The cell is strained slightly along each independent direction, its atoms are relaxed, and the elastic constants are read from the stresses, in the ground state's own method and magnetic order. The moduli are Hill's means for a dense polycrystal at 0 K. They say how a perfect crystal gives at first, and nothing of when it yields or breaks. Our DFT code, VASP or ABINIT gives the forces and stresses, and our own scripts fit the constants to them. Outside our DFT code they also relax the atoms, and they correct VASP's stress for its cutoff."}, "notes": ["Our DFT code strained the relaxed crystal, in r²SCAN+D4."], "structure": {"cell": {"a": 3.24, "c": 5.146}, "sites": [["Zr", "2c", "1/3", "2/3", 0.25]], "relaxed_in": "r²SCAN+D4", "starting_structure": "a measured one from the Crystallography Open Database"}, "values": {"bulk_modulus_in_GPa": 96, "shear_modulus_in_GPa": 41, "Young's_modulus_in_GPa": 108}, "notes_on_the_results": {"notes": ["Elastic constants in GPa (atoms relaxed under strains of about 2%, x along a and y in the plane of a and b): C₁₁ = 155, C₁₂ = 63.7, C₁₃ = 64.0, C₃₃ = 170, C₄₄ = 33.6.", "A polycrystal, by Hill's mean: bulk modulus 95.9 GPa, shear modulus 41.2 GPa, Young's modulus 108 GPa, Poisson's ratio 0.31.", "A scan of these strained cells with the program dftd4 found no sharp step in D4."]}, "run_times": {"this_calculation": ["Our DFT code, r²SCAN+D4 relaxation in a fixed cell for the elastic constants, 5 runs (2 atoms, 10,000 k-points): from 3 s (1 step) to 58 s (3 steps) on 16 vCPUs, summing to 2.0 min.", "dftd4, D4 dispersion coefficients under strain (2 atoms): 2 s on 4 vCPUs (Intel Xeon).", "Together these used 33 vCPU-minutes."]}}